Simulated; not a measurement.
{"formula": "VFeRuIr", "space_group": "Pmmm", "property": "magnetic ground state among collinear orders", "method": {"name": "r²SCAN", "program": "dft", "known_error": "On metals of V to Ni other than oxides and halides in our tests, it told rightly whether a magnet has a net moment or is an antiferromagnet in 82 of 96, made strong magnets' net moments 14% too large on average, and gave moments to 13 of 22 that have no magnetic order. Its competing phases and elements may have used any of our builds. Put on one zero, their energies agreed within 0.13 meV per atom in nine of ten, but about one magnetic run in fifty ended in another state."}, "notes": ["The moments are spins alone, and a site's is that within a sphere whose radius is about 0.4 of its atom's shortest bond.", "The values with spin–orbit coupling rest on a further run, with no atom moved and the spins started along c. All the others leave it out.", "r²SCAN puts the magnetic metals Cr, Fe and Co too low in energy beside many of their compounds, so one that has been made can seem unstable, most of all where that element is among its competing phases.", "Plain r²SCAN's moments in the antiferromagnetic metals that we tested were about right where the measured ones are large, but 1 to 2 μB too high where those are about 2 μB or less. Plain r²SCAN also gives moments, small or large, to many metals that have no magnetic order."], "caution": "Some of these results are doubtful; see the notes after them.", "values": {"magnetic_order": "antiferromagnetic", "kind_of_order_is_decided_in_this_method": true, "net_moment_μB_per_formula_unit": 0.0, "site_moments_μB": {"Fe": [2.9, -2.9]}, "with_spin_orbit": {"sizes_of_spin_moments_μB": {"Fe": 2.89}}, "without_it_on_the_same_k_points": {"sizes_of_spin_moments_μB": {"Fe": 2.9}}, "list_of_orders": [{"order": "the ground state's order (spins opposed in none of the Fe–Fe pairs at 3.42 Å, all at 3.89 Å and all at 3.96 Å)", "energy_meV_per_magnetic_atom": -118}, {"order": "parallel spins on Fe with V opposed", "energy_meV_per_magnetic_atom": 0}, {"order": "spins opposed in none of the Fe–Fe pairs at 3.42 Å, none at 3.89 Å and all at 3.96 Å", "energy_meV_per_magnetic_atom": 11.0}, {"order": "spins opposed in all of the Fe–Fe pairs at 3.42 Å, none at 3.89 Å and all at 3.96 Å", "energy_meV_per_magnetic_atom": 49}]}, "structure": {"cell": {"a": 3.422, "b": 3.894, "c": 3.962}, "sites": [["V", "1a", 0, 0, 0], ["Fe", "1g", 0, 0.5, 0.5], ["Ru", "1f", 0.5, 0.5, 0], ["Ir", "1d", 0.5, 0, 0.5]], "relaxed_in": "r²SCAN", "starting_structure": "a calculated one from the Alexandria database"}, "ground_state": {"method": "r²SCAN", "program": "dft", "energy_above_hull_meV_per_atom": 67}, "notes_on_the_results": {"notes": ["By their coarse meshes of k-points, the list's energies can be several meV off.", "Spins are parallel out to 3.42 Å, and opposed in all of the Fe–Fe pairs at 3.89 Å and in all at 3.96 Å. The spins form alternating (011) layers, 2.8 Å apart.", "This is the lowest state found from 16 collinear starts. The list's distances and energies, per Fe, are from rougher runs with fewer k-points, on one structure close to the final one. With the two compared states relaxed and with the full k-points, this state lies 62 meV per Fe below the state whose large Fe spins are parallel. The list leaves out further states, from +88 up."]}}